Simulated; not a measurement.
{"material": "amorphous Si₅₈Mg₄₂ oxynitride with 26% N", "family": "silicate glasses and oxynitrides", "design": {"base": "Si", "second": "Mg", "second_percent": 42, "third": null, "third_percent": 0, "fourth": null, "fourth_percent": 0, "nitrogen": 26}, "nominal_atomic_percent": {"Mg": 17.51, "N": 15.16, "O": 43.14, "Si": 24.18}, "method": "One cell of this glass, which learned potentials quenched from the melt and DFT then relaxed. One cell's values scatter about the glass's. Springs kept the hot anions from pairing. So fast a quench leaves more disorder than a real glass has, and the composition may really crystallise or unmix. VASP then calculated the cells in r²SCAN+rVV10 at one k-point, without spin. A learned potential proposes how the ions follow a strain or a field, and directions in which it slides are pinned. That can leave one cell's modulus a fifth too high. The moduli are Voigt's averages, an upper bound. Neighbours are counted within 1.32 times the cation's usual distance to its three nearest anions, and their means are over the cations. The mean bond length averages each kind of bond's median. The formation energy is from the elements' crystals and molecules, with no correction. The electrons' responses are plain r²SCAN's. The spectrum is of independent electrons on a finer mesh, with the empty bands raised by HSE06's shift. Tauc's line is fitted where α is 30,000 to 200,000 per cm, and no gap is given where it ends well below the cells' lowest transitions. The index is at 633 nm, from ε∞ in a finite field, with that spectrum's dispersion.", "check_against_measurements": {"summary": "Against measurements on dense films and bulk glasses of oxides and oxynitrides, this method's mean error, and its root-mean-square error in a change, were: density 1% low and 5% (45 cases); Young's modulus 18% low and 21% (29 cases); index 1% high and 3% (34 cases); dielectric constant κ 3% low and 37% (76 cases); Tauc gap 13% low and 23% (31 cases, and 1 with no value). Over amorphous materials of all sorts, they were 1% high and 2% for 50 bond lengths, and 1% high and 13% for 53 coordination numbers. No formation energy or thermal conductivity was compared.", "properties": {"density": {"bar": "met", "least_change_taken_as_resolved": "12%"}, "Young's modulus": {"bar": "missed, with an error in a change of 21% (23% among films), against a bar of 11% and 64% for predicting no change", "least_change_taken_as_resolved": "26%"}, "refractive index": {"bar": "missed, with an error in a change of 4.1% among films, against a bar of 3.5% and 19% for predicting no change", "least_change_taken_as_resolved": "7%"}, "dielectric constant κ": {"bar": "missed, with an error in a change of 37% (45% among films), against a bar of 15% and 90% for predicting no change", "least_change_taken_as_resolved": "45%"}, "Tauc gap": {"bar": "missed, with an error in a change of 23%, against a bar of 9% and 39% for predicting no change", "least_change_taken_as_resolved": "26%"}, "mean bond length": {"bar": "missed, with an error in a change of 2.7% among films, against a bar of 2% and 22% for predicting no change", "least_change_taken_as_resolved": "4%"}, "mean coordination number": {"bar": "missed, with an error in a change of 13% (15% among films), against a bar of 10% and 69% for predicting no change", "least_change_taken_as_resolved": "17%"}}}, "atoms_in_the_cell": {"Mg": 18, "N": 16, "O": 44, "Si": 25}, "density_g_per_cm3": 2.707, "youngs_modulus_gpa": 98.843, "mean_coordination": 4.093, "mean_bond_length_angstrom": 1.819, "formation_energy_ev_per_atom": -2.429, "bulk_modulus_gpa": 90.843, "shear_modulus_gpa": 37.479, "failures": [], "structure_from_the_learned_potential": {"cubic_cell_side_angstrom": 10.855, "positions_angstrom": {"Mg": [[1.464, 6.798, 9.396], [4.279, 10.385, 5.233], [6.787, 5.203, 10.246], [5.256, 2.43, 0.754], [10.113, 7.618, 2.78], [6.381, 8.397, 7.137], [1.965, 2.869, 0.957], [10.281, 4.872, 0.187], [3.638, 5.945, 2.741], [10.777, 0.478, 10.114], [2.251, 2.151, 5.059], [8.887, 8.037, 5.796], [5.345, 2.278, 6.242], [0.337, 8.933, 7.524], [7.476, 3.049, 3.931], [3.546, 7.359, 5.839], [5.852, 9.876, 10.611], [9.54, 10.791, 1.689]], "N": [[0.995, 8.564, 2.966], [6.66, 7.746, 3.173], [4.413, 8.102, 7.666], [8.037, 9.583, 4.767], [4.773, 6.022, 4.522], [0.164, 4.755, 6.155], [10.614, 6.947, 7.289], [1.85, 7.821, 0.398], [4.493, 7.2, 1.458], [7.114, 6.789, 5.94], [8.462, 0.517, 6.785], [3.616, 6.294, 9.791], [6.193, 6.026, 8.48], [0.438, 4.76, 9.05], [8.58, 4.825, 7.701], [6.597, 1.326, 4.82]], "O": [[3.063, 8.986, 4.866], [0.137, 3.462, 1.262], [2.064, 2.414, 7.802], [0.123, 2.017, 5.848], [7.386, 5.252, 3.727], [8.552, 3.717, 2.285], [4.734, 2.032, 8.043], [4.432, 0.431, 3.392], [3.189, 10.727, 8.418], [10.773, 3.717, 3.727], [3.845, 3.482, 5.317], [7.414, 2.41, 9.085], [6.124, 2.37, 2.513], [10.176, 10.277, 8.57], [6.752, 10.524, 2.566], [9.737, 2.508, 8.103], [3.38, 0.983, 6.096], [4.08, 8.99, 10.14], [0.33, 10.158, 0.777], [9.96, 6.857, 4.604], [1.924, 8.469, 8.478], [3.87, 5.618, 7.031], [3.007, 4.721, 1.341], [8.865, 2.993, 5.543], [0.47, 9.234, 5.642], [8.951, 0.964, 10.852], [1.685, 6.945, 5.126], [9.653, 1.482, 2.809], [5.931, 10.143, 6.321], [8.886, 9.055, 2.268], [3.529, 1.708, 1.172], [0.93, 2.093, 10.092], [7.46, 10.548, 9.163], [9.511, 6.035, 1.755], [6.723, 8.373, 0.443], [2.783, 10.121, 1.725], [6.953, 5.865, 1.262], [6.189, 0.92, 0.034], [5.204, 4.183, 10.768], [2.769, 3.731, 9.923], [8.613, 4.286, 10.255], [2.025, 1.506, 3.247], [6.11, 4.304, 6.307], [8.273, 8.755, 7.537]], "Si": [[6.452, 6.532, 4.389], [10.323, 5.307, 7.687], [8.161, 5.315, 2.249], [3.713, 4.79, 10.72], [6.004, 0.956, 3.258], [1.453, 9.155, 1.447], [6.153, 7.39, 1.537], [3.506, 7.637, 0.179], [7.596, 9.231, 3.217], [3.387, 9.127, 8.599], [0.224, 6.428, 5.689], [10.052, 2.951, 2.439], [7.555, 1.09, 10.069], [4.588, 4.821, 5.742], [9.484, 1.816, 6.623], [3.358, 1.345, 7.7], [8.599, 3.501, 8.837], [10.441, 3.496, 5.253], [7.278, 10.799, 5.61], [1.49, 8.652, 4.543], [7.086, 5.525, 7.113], [1.438, 3.241, 9.093], [8.643, 10.205, 8.068], [4.576, 6.493, 8.324], [3.109, 0.712, 2.374]]}}, "structure_relaxed_by_dft": {"cubic_cell_side_angstrom": 10.824, "positions_angstrom": {"Mg": [[1.46, 6.772, 9.359], [4.277, 10.36, 5.225], [6.763, 5.194, 10.212], [5.245, 2.437, 0.753], [10.085, 7.586, 2.757], [6.373, 8.361, 7.129], [1.961, 2.858, 0.953], [10.248, 4.873, 0.187], [3.591, 5.948, 2.741], [10.75, 0.478, 10.093], [2.254, 2.145, 5.034], [8.874, 8.016, 5.781], [5.335, 2.272, 6.233], [0.339, 8.916, 7.507], [7.428, 3.072, 3.947], [3.529, 7.336, 5.822], [5.844, 9.84, 10.587], [9.529, 10.75, 1.696]], "N": [[1.0, 8.532, 2.949], [6.644, 7.722, 3.157], [4.397, 8.073, 7.636], [8.017, 9.558, 4.752], [4.753, 6.016, 4.51], [0.171, 4.738, 6.137], [10.581, 6.932, 7.265], [1.834, 7.799, 0.391], [4.471, 7.183, 1.454], [7.101, 6.774, 5.921], [8.436, 0.513, 6.779], [3.596, 6.277, 9.762], [6.173, 6.009, 8.448], [0.435, 4.745, 9.023], [8.558, 4.806, 7.677], [6.579, 1.325, 4.812]], "O": [[3.052, 8.974, 4.865], [0.137, 3.457, 1.249], [2.042, 2.414, 7.774], [0.131, 1.999, 5.822], [7.36, 5.227, 3.722], [8.528, 3.689, 2.29], [4.715, 2.061, 8.033], [4.42, 0.437, 3.387], [3.179, 10.71, 8.404], [10.755, 3.719, 3.708], [3.824, 3.465, 5.282], [7.391, 2.396, 9.059], [6.106, 2.387, 2.51], [10.157, 10.256, 8.553], [6.733, 10.5, 2.55], [9.726, 2.504, 8.084], [3.381, 0.987, 6.085], [4.077, 8.962, 10.107], [0.338, 10.141, 0.774], [9.927, 6.83, 4.578], [1.924, 8.442, 8.447], [3.849, 5.592, 7.007], [2.985, 4.708, 1.347], [8.84, 2.984, 5.522], [0.451, 9.198, 5.624], [8.934, 0.977, 0.011], [1.687, 6.919, 5.099], [9.651, 1.463, 2.816], [5.916, 10.112, 6.32], [8.863, 9.018, 2.252], [3.525, 1.705, 1.159], [0.935, 2.08, 10.073], [7.442, 10.509, 9.16], [9.477, 6.013, 1.742], [6.714, 8.315, 0.411], [2.793, 10.083, 1.717], [6.918, 5.827, 1.265], [6.169, 0.913, 0.053], [5.189, 4.181, 10.737], [2.755, 3.725, 9.898], [8.581, 4.278, 10.233], [2.008, 1.499, 3.226], [6.091, 4.286, 6.272], [8.258, 8.722, 7.525]], "Si": [[6.432, 6.515, 4.377], [10.293, 5.293, 7.664], [8.131, 5.285, 2.243], [3.697, 4.782, 10.694], [5.993, 0.964, 3.249], [1.454, 9.128, 1.437], [6.131, 7.36, 1.529], [3.487, 7.617, 0.176], [7.575, 9.204, 3.203], [3.383, 9.109, 8.569], [0.224, 6.409, 5.666], [10.032, 2.935, 2.429], [7.533, 1.089, 10.058], [4.567, 4.805, 5.714], [9.464, 1.802, 6.608], [3.342, 1.359, 7.689], [8.577, 3.488, 8.812], [10.416, 3.486, 5.232], [7.259, 10.769, 5.6], [1.483, 8.632, 4.524], [7.068, 5.507, 7.087], [1.422, 3.238, 9.072], [8.622, 10.174, 8.057], [4.556, 6.468, 8.299], [3.105, 0.708, 2.36]]}}, "run_times": ["melt and quench on the learned potential PET-MAD-S 1.6, 6 runs (96 to 103 atoms): 4,322 to 7,892 s each on 4 vCPUs (AMD EPYC).", "r²SCAN+rVV10 relaxation in VASP, 6 runs (96 to 103 atoms): 173 to 426 s each on 16 vCPUs (AMD EPYC, Intel Xeon).", "r²SCAN response to a field in VASP, 4 runs (96 to 103 atoms): 540 to 1,153 s each on 16 vCPUs (AMD EPYC, Intel Xeon).", "r²SCAN+rVV10 force constants in VASP, 4 runs (96 to 103 atoms): 315 to 611 s each on 16 vCPUs (AMD EPYC, Intel Xeon).", "r²SCAN+rVV10 elastic constants in VASP, 6 runs (96 to 103 atoms): 496 to 952 s each on 16 vCPUs (AMD EPYC, Intel Xeon).", "HSE06 levels in VASP, 4 runs (96 to 103 atoms): 79 to 124 s each on 16 vCPUs (AMD EPYC, Intel Xeon).", "r²SCAN optical spectrum in VASP, 4 runs (96 to 103 atoms): 239 to 553 s each on 16 vCPUs (AMD EPYC, Intel Xeon)."]}